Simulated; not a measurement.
{"formula": "K2AmCl6", "space_group": "P2_1/c", "property": "orbital make-up of the electronic states", "method": {"name": "r²SCAN+rVV10, with Löwdin's projections of the states", "program": "our DFT code", "known_error": "In our tests on 61 crystals, our DFT code and VASP agreed within 0.05 eV on a centre and 1 point on a share nine times in ten, but another choice of orbitals often changes a share by 10 to 60% of itself, and typically moves a centre by 0.1 eV, or by 0.3 for an early metal's d and 0.7 for a metal's p."}, "notes": ["Our DFT code projects the states on free atoms' orbitals, made orthogonal by Löwdin's method, and our own script averages over energy, so counts and shares are approximate.", "A shell's centre is the mean energy of the middle 80% of its filled states, over all its element's atoms, and its marks are the means around their 10% and 90% points. Its count includes its share of the bonds, so a formally empty shell has one too.", "Energies are from the valence-band top, and states are counted down to −12 eV, or −17 for K 3p, Am 6d and Cl 3p. A shell may have gaps between its marks, so its centre is a mean and needn't be a level. Weight in a distant band can pull a mark far out, and the centre too.", "In reality the 5f states of Am are much changed by spin–orbit coupling and by correlation, which are left out, so their figures are only a rough guide.", "The shares of the highest filled and the lowest empty state are means over any states that are degenerate with them. Those within 0.3 eV can differ, since a flatter band nearby can outweigh that state.", "The rest of the states lies in shells that aren't named, such as most elements' outer s, or in no orbital, as between the atoms. Most metals' empty p shells aren't projected on, so their neighbours' counts and shares take in part of that weight.", "The d shell of Am is wide enough to take in part of the neighbours' states, so its weight in the filled states can be too high.", "The remaining notes are on the crystal's structure and ground state.", "Nearly all the compounds of Am from which the hull is built are copies of like elements' compounds, so a missing competing phase is likelier than usual.", "A partly filled 5f shell has several states in r²SCAN, and a calculation can end in one that is up to 0.1 eV per atom above the lowest, with another gap and another ranking of the magnetic orders. In our tests against measurement, r²SCAN bound trivalent americium too weakly, by about 0.8 eV for each Am atom, and tetravalent by 0.4. So it can make americium divalent where it really isn't.", "r²SCAN puts the filled 5f levels of americium too high and the empty ones too low, so the real gap may be much wider than r²SCAN's, as it was by 1.5 to 2 eV in our tests of three dioxides.", "r²SCAN+rVV10 can choose the wrong magnetic order, or give one to a crystal that really has none."], "caution": "The crystal's structure or ground state is in some doubt; see the notes after the results.", "values": {"filled_shells": {"K 3p": {"electrons_per_atom": 6.0, "centre_eV": -11.69, "lower_mark_eV": -11.8, "upper_mark_eV": -11.6}, "Am 6d": {"electrons_per_atom": 2.2, "centre_eV": null, "lower_mark_eV": null, "upper_mark_eV": -2.0}, "Am 5f": {"electrons_per_atom": 6.0, "centre_eV": -1.29, "lower_mark_eV": -2.2, "upper_mark_eV": -0.4}, "Cl 3p": {"electrons_per_atom": 5.4, "centre_eV": -1.77, "lower_mark_eV": -2.8, "upper_mark_eV": -0.9}}, "shares_within_0.3_eV_of_the_valence_band_top_percent": {"Cl 3p": 57, "Am 5f": 41, "the rest": 2}, "shares_within_0.3_eV_of_the_conduction_band_bottom_percent": {"Am 5f": 65, "Cl 3p": 33, "the rest": 2}, "shares_of_the_highest_filled_state_percent": {"Cl 3p": 62, "Am 5f": 36, "the rest": 2}, "shares_of_the_lowest_empty_state_percent": {"Am 5f": 72, "Cl 3p": 25, "the rest": 2}, "other_spins_edge_below_the_valence_band_top_eV": 0.83, "other_spins_edge_above_the_conduction_band_bottom_eV": 2.25, "top_and_bottom_have_opposite_spins": false}, "structure": {"cell": {"a": 6.797, "b": 8.009, "c": 11.671, "beta": 123.57}, "sites": [["K", "4e", 0.2787, 0.0902, 0.7398], ["Am", "2a", 0, 0, 0], ["Cl", "4e", 0.1668, 0.0257, 0.2575], ["Cl", "4e", 0.2141, 0.7105, 0.0467], ["Cl", "4e", 0.3577, 0.1725, 0.0424]], "relaxed_in": "r²SCAN+rVV10", "starting_structure": "a guess, made by putting other elements into another crystal's structure, with its cell estimated from like compounds, by learned potentials and a fit to DFT's volumes"}, "ground_state": {"method": "r²SCAN+rVV10", "program": "our DFT code", "energy_above_hull_meV_per_atom": 35, "magnetic_order": "ferromagnetic", "kind_of_order_is_decided_in_this_method": false}, "notes_on_the_results": {"notes": ["Part of Am 6d lies far down, among the s bands, which pull its lower mark down to −14.1 eV, and can pull its centre too, which comes out at −5.24 eV, so neither is given as a value.", "The highest energy at which K 3p holds most of the states is −11.58 eV, and the next band begins 8.35 eV above that.", "The remaining notes are on the crystal's structure and ground state.", "The ground state's moments on americium are the spins alone, without the orbital moments that spin–orbit coupling brings. The real moments on americium, and their order, may be quite different, or they may vanish.", "The magnetic order is undecided, since the lowest states are too close to rank with confidence.", "The gap depends on the order: in r²SCAN+rVV10 and on the same k-points, another state, with opposed spins and no net moment, has a gap that is 0.10 eV wider."]}, "run_times": {"this_property": ["Our DFT code, r²SCAN+rVV10 single point with density of states (18 atoms, 60 k-points, 336-point k-mesh for the density of states, spin-polarised): 9.5 min on 16 vCPUs (Intel Xeon)."]}}